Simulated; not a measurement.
{"formula": "TiFe6Ga6", "space_group": "Immm", "property": "magnetic ground state among collinear orders", "method": {"name": "r²SCAN", "program": "dft", "known_error": "On metals of V to Ni other than oxides and halides in our tests, it told rightly whether a magnet has a net moment or is an antiferromagnet in 82 of 96, made strong magnets' net moments 14% too large on average, and gave moments to 13 of 22 that have no magnetic order. Its competing phases and elements may have used any of our builds. Put on one zero, their energies agreed within 0.13 meV per atom in nine of ten, but about one magnetic run in fifty ended in another state."}, "notes": ["The moments are spins alone, and a site's is that within a sphere whose radius is about 0.4 of its atom's shortest bond.", "A label such as Fe1 counts that element's sites, in the structure's order.", "The polarisation is averaged over about 0.1 eV.", "Moments that are too large can reverse the polarisation's sign, as they do in iron.", "In our tests r²SCAN made most magnetic metals' net moments too large, a few by over half. A weak moment can be several times too large, and even a large one may not be real."], "caution": "Some of these results are doubtful; see the notes after them.", "values": {"magnetic_order": "ferromagnetic", "kind_of_order_is_decided_in_this_method": true, "net_moment_μB_per_formula_unit": 13.76, "magnetisation_T": 0.9, "site_moments_μB": {"Ti": -0.08, "Fe1": 2.5, "Fe2": 2.5, "Ga1": -0.07, "Ga2": -0.08, "Ga3": -0.08}, "spin_polarisation_at_fermi_level_percent": 37, "list_of_orders": [{"order": "parallel spins", "energy_meV_per_magnetic_atom": 0}, {"order": "spins opposed in none of the Fe1–Fe2 pairs at 2.47 Å and half of the Fe1–Fe1 pairs at 4.11 Å", "energy_meV_per_magnetic_atom": 13.2}, {"order": "spins opposed in none of the Fe1–Fe2 pairs at 2.47 Å and all of the Fe1–Fe1 pairs at 4.11 Å", "energy_meV_per_magnetic_atom": 29}, {"order": "spins opposed in all of the Fe1–Fe2 pairs at 2.47 Å and all of the Fe1–Fe1 pairs at 4.11 Å", "energy_meV_per_magnetic_atom": 336}]}, "structure": {"cell": {"a": 4.955, "b": 8.415, "c": 8.537}, "sites": [["Ti", "2a", 0, 0, 0], ["Fe", "4h", 0, 0.2555, 0.5], ["Fe", "8k", 0.25, 0.25, 0.25], ["Ga", "4g", 0, 0.3203, 0], ["Ga", "4i", 0, 0, 0.3378], ["Ga", "4j", 0.5, 0, 0.172]], "relaxed_in": "r²SCAN", "starting_structure": "a calculated one, made by putting other elements into a structure from the Materials Project or the Crystallography Open Database and relaxing it with the learned potential PET-OMat"}, "ground_state": {"method": "r²SCAN", "program": "dft", "energy_above_hull_meV_per_atom": 0}, "notes_on_the_results": {"notes": ["By their coarse meshes of k-points, the list's energies can be several meV off.", "This is the lowest state found from 13 collinear starts. The list's distances and energies, per Fe, are from rougher runs with fewer k-points, on the structure relaxed from parallel spins. With the two compared states relaxed and with the full k-points, the best other state of short period (spins opposed in none of the Fe1–Fe2 pairs at 2.47 Å and all of Fe1–Fe1 at 4.11 Å) lies 24 meV per Fe higher. An order that turns over less often, as with two layers up and two down, or unevenly, as with one spin in four, lies closer to parallel spins, at +11.8 meV per Fe with the full k-points, but isn't counted as the best other state. The list leaves out further states, from +158 up."]}}